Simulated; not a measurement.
{"formula": "Y2Te3", "space_group": "C2/m", "property": "Bader charges", "method": {"name": "r²SCAN+rVV10, with Bader's analysis of the density", "program": "our DFT code", "known_error": "In our tests on over 100 crystals, our DFT code's and VASP's mean charges of an element differed by 0.01 e in the median, and by about 0.3 e at most, in perchlorates, where our DFT code's match a calculation with all the electrons."}, "notes": ["A Bader charge is not an oxidation state: in a salt it's usually smaller, and in an alloy it also counts how the atoms share the space.", "Our own script averages the atoms' charges, and gives any maximum of the density on a bond between two like atoms of a non-metal or metalloid to those atoms.", "The values leave out spin–orbit coupling.", "The remaining notes are on the crystal's structure and ground state.", "Without spin–orbit coupling, a narrow gap in r²SCAN+rVV10 of a compound of Sb, Te, Hg or Tl can be too wide as well as too narrow.", "With spin–orbit coupling a gap in r²SCAN+rVV10 is usually too narrow, so it needn't be nearer the real one than the gap without."], "values": {"mean_charges_e": {"Y": 1.86, "Te": -1.24}, "mean_basin_volumes_Å3": {"Y": 16.3, "Te": 46.6}}, "structure": {"cell": {"a": 7.514, "b": 13.009, "c": 7.502, "beta": 109.52}, "sites": [["Y", "2a", 0, 0, 0], ["Y", "2d", 0, 0.5, 0.5], ["Y", "4g", 0, 0.334, 0], ["Te", "4i", 0.2488, 0, 0.7458], ["Te", "8j", 0.2493, 0.3335, 0.7486]], "relaxed_in": "r²SCAN+rVV10", "starting_structure": "a calculated one from the Alexandria database"}, "ground_state": {"method": "r²SCAN+rVV10", "program": "our DFT code", "energy_above_hull_meV_per_atom": 0, "magnetic_order": "none"}, "run_times": {"this_property": ["Our DFT code, r²SCAN+rVV10 single point with Bader charges (10 atoms, 5×5×5 k-mesh): 12 s on 16 vCPUs (AMD EPYC)."]}}